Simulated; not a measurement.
{"formula": "SrAu2Al2", "space_group": "P4/nmm", "property": "electric field gradients and quadrupole couplings", "method": {"name": "r²SCAN", "program": "dft", "known_error": "These runs use's own PAW data, which differ from the ground state's."}, "notes": ["The gradients are for atoms at rest. Vzz is the tensor's principal value of largest size. A coupling is the size of eQVzz/h, for the isotope's tabulated quadrupole moment Q (Stone, IAEA, INDC(NDS)-0833, 2021). A site's number counts its element's sites in the structure's order.", "Spin–orbit coupling is left out, which can move the gradients at and beside Au. In our tests it moved some heavy elements' by next to nothing, and Bi's in Bi₂Se₃ by over half.", "The remaining notes are on the crystal's structure and ground state.", "A real form can lie above another if it is made at high pressure or temperature. DFT can also misrank two forms, as r²SCAN puts rutile above anatase, and hcp Co above bcc."], "caution": "Some of these results are doubtful; see the notes after them.", "values": {"sites": {"Sr": {"Vzz_1e21_V_per_m2": 1.82, "asymmetry": 0.0, "isotope": "87Sr", "quadrupole_coupling_size_MHz": 13.4, "highest_NQR_line_MHz": 2.24}, "Au1": {"Vzz_1e21_V_per_m2": 3.08, "asymmetry": 0.0, "Vzz_axis": "along c", "isotope": "197Au", "quadrupole_coupling_size_MHz": 40.7, "highest_NQR_line_MHz": 20.3}, "Au2": {"Vzz_1e21_V_per_m2": 1.98, "asymmetry": 0.0, "Vzz_axis": "along c (towards a neighbouring Al)", "isotope": "197Au", "quadrupole_coupling_size_MHz": 26.3, "highest_NQR_line_MHz": 13.1}, "Al1": {"Vzz_1e21_V_per_m2": -0.45, "asymmetry": 0.0, "isotope": "27Al", "quadrupole_coupling_size_MHz": 1.58, "highest_NQR_line_MHz": 0.474}, "Al2": {"Vzz_1e21_V_per_m2": -0.24, "asymmetry": 0.0, "isotope": "27Al", "quadrupole_coupling_size_MHz": 0.854, "highest_NQR_line_MHz": 0.256}}}, "structure": {"origin_choice": 2, "cell": {"a": 4.495, "c": 10.506}, "sites": [["Sr", "2c", 0.25, 0.25, 0.2491], ["Au", "2a", 0.75, 0.25, 0], ["Au", "2c", 0.25, 0.25, 0.6287], ["Al", "2b", 0.75, 0.25, 0.5], ["Al", "2c", 0.25, 0.25, 0.875]], "relaxed_in": "r²SCAN", "starting_structure": "a calculated one from the Materials Project"}, "ground_state": {"method": "r²SCAN", "program": "dft", "energy_above_hull_meV_per_atom": 8, "magnetic_order": "none"}, "notes_on_the_results": {"notes": ["At Au1, a coarser mesh of k-points changes the gradient by 6%.", "At Au2, a coarser mesh of k-points changes the gradient by 8%.", "By Löwdin's projections in the DFT code, Au1's d orbitals hold 9.61 electrons, and dxy + dx²−y² − (dxz + dyz)/2 − dz² is 0.00, with z along the axis of Vzz; Au2's d orbitals hold 9.56 electrons, and dxy + dx²−y² − (dxz + dyz)/2 − dz² is −0.01, with z along the axis of Vzz. These counts move charge from anions to cations, so they compare only between sites with like neighbours, and to about 0.03 electron. A positive imbalance makes Vzz more positive, but uneven p orbitals, which aren't counted, often outweigh it.", "The gradient at Au1 and Au2 is less sure than the known error says. Those of linear gold(I) were 11 to 38% too small, and those of square-planar gold(III) up to 1.9 mm/s off, most of all where the measured one is near zero.", "At Sr, Al1 and Al2, a coarser mesh of k-points may change the gradient by up to a quarter, or by 0.04 × 10²¹ V/m² where it is small.", "The remaining notes are on the crystal's structure and ground state.", "The crystal lies 8 meV per atom above another structure of this formula, one from OQMD in space group I4/mmm."]}, "run_times": {"this_property": ["r²SCAN single point with electric field gradients (10 atoms, 1,960 k-points): 4.5 min on 4 vCPUs (Intel Xeon).", "r²SCAN single point with electric field gradients on a coarser k-mesh as a check (10 atoms, 864 k-points): 39 s on 4 vCPUs (Intel Xeon).", "r²SCAN single point (10 atoms, 432 k-points): 10 s on 4 vCPUs (AMD EPYC).", "Together these used 21 vCPU-minutes."]}}